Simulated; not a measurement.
{"formula": "MnRhZn6", "space_group": "Fm-3m", "property": "magnetic moments under pressure", "method": {"name": "r²SCAN, from cells of slightly less and more volume with the shape and atoms relaxed, at 0 K", "program": "dft", "known_error": "In our tests of r²SCAN on three strongly magnetic metals, the net moment's fall with pressure was within 12% of the measured one in two of them, but three times too small in YFe₂, and in 29 crystals whose d ln m/d ln V was 1 or more, another meta-GGA found no magnetic order in half, and typically differed by a factor of two in the rest."}, "notes": ["The remaining notes are on the crystal's structure and ground state.", "A non-collinear magnetic order, of which none was calculated, may be lower.", "r²SCAN can give a metal moments that are too large, or that the real one lacks, and can choose the wrong order."], "caution": "The crystal's structure or ground state is in some doubt; see the notes after the results.", "structure": {"cell": {"a": 7.575}, "sites": [["Mn", "4a", 0, 0, 0], ["Rh", "4b", 0.5, 0.5, 0.5], ["Zn", "24d", 0, 0.25, 0.25]], "relaxed_in": "r²SCAN", "starting_structure": "a calculated one, made by putting other elements into a structure from the Materials Project or the Crystallography Open Database and relaxing it with the learned potential PET-OMat"}, "values": {"log_moment_slope_with_log_volume": 0.95, "hydrostatic_bulk_modulus_GPa": 122}, "ground_state": {"method": "r²SCAN", "program": "dft", "energy_above_hull_meV_per_atom": 29, "magnetic_order": "antiferromagnetic"}, "notes_on_the_results": {"notes": ["With 2% less and more volume (steps of 0.02 in ln V), and the shape and atoms relaxed, in the same magnetic order, the pressure changes by +2.57 and −2.33 GPa, which is a bulk modulus of 122 GPa.", "The integral of the spin density's size, which is 0.53 μB per atom, changes by −1.96% when squeezed and by +1.86% when stretched, so d ln m/d ln V is 0.95.", "The remaining notes are on the crystal's structure and ground state.", "In its magnetic order, a distortion strains the crystal by up to 0.6%, which is averaged out in the structure that is given."]}, "run_times": {"this_property": ["r²SCAN relaxation in a fixed cell, 7 runs (16 atoms, 392 k-points, spin-polarised, 1 step): 12 to 17 s each on 16 vCPUs (AMD EPYC), summing to 99 s."]}}